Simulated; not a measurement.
{"formula": "MnPd4Bi", "space_group": "C2/m", "property": "relaxed structure and formation energy", "method": {"name": "r²SCAN", "program": "dft", "known_error": "On magnetic metals in our tests, it missed measured formation enthalpies by 0.08 eV per atom and volumes by 2% on average. Its competing phases and elements may have used any of our builds. Put on one zero, their energies agreed within 0.13 meV per atom in nine of ten, but about one magnetic run in fifty ended in another state."}, "notes": ["A learned potential took the relaxation's first steps, and DFT finished it. No distortion of lower symmetry was looked for, except any that an order of spins or orbitals brings, so the crystal may be unstable against one.", "The values with spin–orbit coupling rest on a further run, with no atom moved and the spins started along c. All the others leave it out. In our tests on four compounds of Pb, formation energies lay 0.12 eV per atom below measured enthalpies on average without the coupling, and 0.03 below with it.", "The hull is built from a list of measured and predicted phases of these elements, in the same method. Most of those were relaxed by a learned potential and then loosely by DFT, which in a few left the potential's cell as it was.", "In our tests the cohesive energies of 22 transition metals missed by 0.4 eV per atom on average, and a compound carries its elements' errors in proportion.", "Without spin–orbit coupling, which lowers free atoms of Tl, Pb, Bi and Po, the cohesive energy is too high.", "The states at the Fermi level are averaged over about 0.1 eV.", "A label such as Pd1 counts that element's sites, in the structure's order.", "The formation energy is relative to antiferromagnetic δ-Mn (lower in r²SCAN than its usual form), fcc Pd (ferromagnetic in r²SCAN, unlike the real metal; the moments lower that metal by about 10 meV per Pd atom) and rhombohedral Bi.", "Our list of phases has no other structure of this formula, so none was compared.", "A non-collinear magnetic order, of which none was calculated, may be lower.", "r²SCAN can give a metal moments that are too large, or that the real one lacks, and can choose the wrong order."], "caution": "Some of these results are doubtful; see the notes after them.", "values": {"formation_energy_eV_per_atom": -0.289, "energy_above_hull_meV_per_atom": 71, "cohesive_energy_eV_per_atom": 3.94, "band_gap_eV": 0.0, "states_at_fermi_level_per_eV_per_atom": 0.49, "unenhanced_sommerfeld_coefficient_mJ_per_K2_per_mol_of_atoms": 1.14, "density_g_per_cm3": 11.52, "volume_Å3_per_atom": 16.57, "magnetic_order": "antiferromagnetic", "kind_of_order_is_decided_in_this_method": true, "net_moment_μB_per_formula_unit": 0.0, "formation_energy_with_spin_orbit_eV_per_atom": -0.252, "band_gap_with_spin_orbit_eV": 0.0, "states_at_fermi_level_with_spin_orbit_per_eV_per_atom": 0.47, "dimensions_of_bonding": 3, "is_polar": false, "nearest_neighbours_Å": {"Mn–Pd": 2.8, "Pd–Bi": 2.81, "Pd–Pd": 2.82}, "neighbours": {"Mn": "10 Pd (4 at 2.80, 4 at 2.83 and 2 at 2.91 Å) and 2 Bi at 2.98 Å [cuboctahedron]", "Pd1": "7 Pd at 2.82 to 2.98 Å, 2 Bi at 2.83 Å and 3 Mn (2 at 2.83 and 1 at 2.91 Å) [cuboctahedron]", "Pd2": "2 Mn at 2.80 Å, 3 Bi (2 at 2.81 and 1 at 2.96 Å) and 7 Pd at 2.83 to 2.98 Å [cuboctahedron]", "Bi": "10 Pd (4 at 2.81, 4 at 2.83 and 2 at 2.96 Å) and 2 Mn at 2.98 Å [cuboctahedron]"}, "lowest_mixture_of_other_formulas": [{"formula": "MnPd2", "space_group": "Pnma", "share_of_atoms": 0.5, "formation_energy_eV_per_atom": -0.454, "structure_is_from": "the Materials Project"}, {"formula": "Pd5Bi2", "space_group": "C2/m", "share_of_atoms": 0.389, "formation_energy_eV_per_atom": -0.256, "structure_is_from": "the Materials Project"}, {"formula": "PdBi", "space_group": "P6_3/mmc", "share_of_atoms": 0.111, "formation_energy_eV_per_atom": -0.298, "structure_is_from": "the Materials Project"}], "energy_above_that_mixture_meV_per_atom": 71}, "structure": {"cell": {"a": 4.843, "b": 8.755, "c": 4.831, "beta": 103.91}, "sites": [["Mn", "2a", 0, 0, 0], ["Pd", "4g", 0, 0.3324, 0], ["Pd", "4h", 0, 0.1619, 0.5], ["Bi", "2d", 0, 0.5, 0.5]], "relaxed_in": "r²SCAN", "before_relaxation": {"source": "a calculated one from the Alexandria database", "space_group": "C2/m", "cell": {"a": 4.893, "b": 8.811, "c": 4.867, "beta": 105.3}, "sites": [["Mn", "2a", 0, 0, 0], ["Pd", "4g", 0, 0.3314, 0], ["Pd", "4h", 0, 0.162, 0.5], ["Bi", "2d", 0, 0.5, 0.5]]}}, "notes_on_the_results": {"notes": ["In its magnetic order, a distortion strains the crystal by up to 0.4%, which is averaged out in the structure that is given."]}, "run_times": {"relaxation_and_ground_state": ["The learned potential PET-OMat, first guess at the structure, which DFT may not use (6 atoms): 9 s on 4 vCPUs (AMD EPYC).", "r²SCAN single point, 2 runs (6 atoms, spin-polarised): 8 s (96 k-points) and 23 s (8×8×8 k-mesh, light settings) on 4 vCPUs (AMD EPYC).", "r²SCAN single point, 11 runs (spin-polarised): from 13 s (12 atoms, 256 k-points, light settings) to 77 s (24 atoms, 300 k-points) on 16 vCPUs, summing to 5.3 min.", "r²SCAN relaxation, 5 runs (spin-polarised): from 15 s (6 atoms, 432 k-points, 6 steps) to 61 s (24 atoms, 100 k-points, 4 steps) on 16 vCPUs (AMD EPYC), summing to 2.6 min.", "r²SCAN single point with band energies, 2 runs (12 atoms, 600 k-points, spin-polarised): 54 s (bands at 285 k-points) and 74 s (bands at 284 k-points) on 16 vCPUs (AMD EPYC).", "r²SCAN single point with density of states (12 atoms, 96 k-points, 768-point k-mesh for the density of states, spin-polarised): 25 s on 16 vCPUs (AMD EPYC).", "r²SCAN+SOC single point with density of states (12 atoms, 96 k-points, 768-point k-mesh for the density of states): 3.2 min on 16 vCPUs (AMD EPYC).", "Together these used 3.7 vCPU-hours."]}}